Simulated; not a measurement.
{"formula": "(NH4)4Rh(NO3)Cl6", "space_group": "R32", "property": "band gap", "method": {"name": "HSE06, without phonons or spin–orbit coupling, but for the values that name the coupling", "program": "dft", "known_error": ""}, "notes": ["If this gap lies between the filled and the empty d levels of Rh, excitations within that shell can absorb light far below it.", "Coordinates of k are in the reciprocal axes of the conventional cell."], "values": {"band_gap_eV": 3.47, "gap_type": "direct", "valence_top_at": "zone-boundary point k = (0.5, 0, 0.5)", "conduction_bottom_at": "zone-boundary point k = (0.5, 0, 0.5)", "least_direct_gap_eV": 3.47, "band_gap_with_spin_orbit_eV": 3.41}, "structure": {"cell": {"a": 6.821, "c": 24.566}, "sites": [["Rh", "3a", 0, 0, 0], ["O", "9e", 0.8163, 0, 0.5], ["N", "3b", 0, 0, 0.5], ["N", "6c", 0, 0, 0.1674], ["N", "6c", 0, 0, 0.379], ["H", "6c", 0, 0, 0.1256], ["H", "6c", 0, 0, 0.3372], ["H", "18f", 0.0015, 0.1445, 0.3916], ["H", "18f", 0.091, 0.1646, 0.1805], ["Cl", "18f", 0.0132, 0.4995, 0.6094]], "relaxed_in": "r²SCAN+rVV10", "starting_structure": "a measured one from the Crystallography Open Database"}, "ground_state": {"method": "r²SCAN+rVV10", "program": "dft", "energy_above_hull_meV_per_atom": 97, "band_gap_eV": 2.09, "magnetic_order": "none"}, "notes_on_the_results": {"notes": ["The gap with spin–orbit coupling is HSE06's, less the 0.06 eV that the coupling takes from the gap in r²SCAN on this structure."]}, "run_times": {"this_property": ["HSE06 single point with band energies (31 atoms, 36 k-points, bands at 3 k-points): 35 s on 16 vCPUs (AMD EPYC).", "r²SCAN single point (31 atoms, 36 k-points): 12 s on 4 vCPUs (AMD EPYC).", "r²SCAN single point (31 atoms, 196 k-points): 11 s on 16 vCPUs (AMD EPYC).", "r²SCAN single point with band energies, 2 runs (31 atoms, 36 k-points): 9 s (bands at 19 k-points) and 11 s (bands at 40 k-points) on 16 vCPUs (AMD EPYC).", "r²SCAN single point with band energies (31 atoms, 36 k-points, bands at 11 k-points): 19 s on 4 vCPUs (Intel Xeon).", "r²SCAN+SOC single point with band energies (31 atoms, 36 k-points, with a search for the band edges over many further k-points): 31 s on 16 vCPUs (AMD EPYC).", "Together these used 28 vCPU-minutes.", "Of these, the runs added for a study of the band edges with spin–orbit coupling (methods run: r²SCAN, r²SCAN+SOC) used 19 vCPU-minutes.", "A calculation may also rest on runs that weren't added for it."]}}